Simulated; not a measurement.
{"formula": "FeClF6", "space_group": "P2_1", "property": "magnetic ground state among collinear orders", "method": {"name": "r²SCAN+U+rVV10 (U = 2.5 eV on Fe)", "program": "dft", "known_error": "On oxides and halides with a U in our tests, it told rightly whether a magnet has a net moment or is an antiferromagnet in 158 of 184, missed measured ordered moments by 0.3 μB on average, and gave an order to 10 of 11 that really have none. Its competing phases and elements may have used any of our builds. Put on one zero, their energies agreed within 0.13 meV per atom in nine of ten, but about one magnetic run in fifty ended in another state."}, "notes": ["The moments are spins alone, and a site's is that within a sphere whose radius is about 0.4 of its atom's shortest bond.", "A label such as F1 counts that element's sites, in the structure's order.", "In our tests on five chlorides and bromides, the gap in r²SCAN with a U was up to 1.5 eV too narrow. We have tested no fluoride, whose gap may be several eV too narrow."], "caution": "Some of these results are doubtful; see the notes after them.", "structure": {"cell": {"a": 4.764, "b": 4.624, "c": 10.783, "beta": 106.25}, "sites": [["Fe", "2a", 0.208, 0, 0.4314], ["Cl", "2a", -0.0628, 0.4432, 0.1747], ["F", "2a", -0.0601, 0.7844, 0.2964], ["F", "2a", -0.0745, 0.1753, 0.0727], ["F", "2a", 0.1022, 0.7638, 0.56], ["F", "2a", 0.3466, 0.101, 0.9251], ["F", "2a", 0.2861, 0.2368, 0.2961], ["F", "2a", 0.475, 0.2375, 0.5607]], "relaxed_in": "r²SCAN+U+rVV10 (U = 2.5 eV on Fe)", "starting_structure": "a guess, made by putting other elements into another crystal's structure, and relaxing or resizing it with learned potentials"}, "values": {"magnetic_order": "antiferromagnetic", "kind_of_order_is_decided_in_this_method": true, "net_moment_μB_per_formula_unit": 0.0, "site_moments_μB": {"Fe": [4.06, -4.06], "F1": [0.08, -0.08], "F5": [0.09, -0.09]}, "list_of_orders": [{"order": "the ground state's order (spins opposed in all of the Fe–Fe pairs at 3.60 Å, all at 3.62 Å, none at 4.77 Å and all at 9.24 Å)", "energy_meV_per_magnetic_atom": -75}, {"order": "spins opposed in all of the Fe–Fe pairs at 3.60 Å, all at 3.62 Å, none at 4.77 Å and none at 9.24 Å", "energy_meV_per_magnetic_atom": -75}, {"order": "spins opposed in all of the Fe–Fe pairs at 3.60 Å, none at 3.62 Å, all at 4.77 Å and all at 9.24 Å", "energy_meV_per_magnetic_atom": -40}, {"order": "spins opposed in all of the Fe–Fe pairs at 3.60 Å, none at 3.62 Å, all at 4.77 Å and none at 9.24 Å", "energy_meV_per_magnetic_atom": -40}, {"order": "parallel spins", "energy_meV_per_magnetic_atom": 0}]}, "ground_state": {"method": "r²SCAN+U+rVV10", "program": "dft", "energy_above_hull_meV_per_atom": 30}, "notes_on_the_results": {"notes": ["By their coarse meshes of k-points, the list's energies can be several meV off.", "The crystal's relaxation moved far from the starting structure.", "Spins are opposed in all of the Fe–Fe pairs at 3.60 Å and in all at 3.62 Å. The spins form alternating (010) layers, 2.3 Å apart.", "This is the lowest state found from 16 collinear starts. The list's distances and energies, per Fe, are from rougher runs with fewer k-points, on the structure relaxed from parallel spins. With the two compared states relaxed and with the full k-points, this state lies 78 meV per Fe below parallel spins. The list leaves out further states, from −39 up."]}}